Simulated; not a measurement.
{"formula": "C", "crystal": "diamond", "space_group": "Fd-3m", "property": "how much a point defect lowers the lattice thermal conductivity", "of": {"defect": "Ti on C's site", "site": "8a (0.125, 0.125, 0.125)", "charge": -1, "unpaired_electrons": 1, "guest's_distance_from_that_site_in_r²SCAN_Å": 0.01, "masses_amu": {"Ti": 47.9, "C": 12.0}, "1e20_per_cm3_as_percent_of_the_atoms": 0.056}, "series": ["Defects on C's site in diamond, at a charge of −1, as scatterers of heat", "Ti on C's site in diamond, at each charge, as a scatterer of heat", "Ti on C's site in different crystals, at a charge of −1, as a scatterer of heat"], "method": {"programs": "VASP 6.6.1 for the forces, phono3py 4.13 for three-phonon scattering and the Boltzmann equation, FourPhonon 1.3 for four-phonon scattering, and our own scripts for the sum over the three lowest branches, isotope scattering (by Tamura's formula), relaxations, force constants and T-matrix", "steps": ["The defect's spin and starting structure were taken from a separate search of ours in VASP, among several structures. By that search's energies in r²SCAN, set against HSE06's band edges, this is its stable charge for Fermi levels from 4.24 to 5.3 eV above the valence-band top, in a gap of 5.3 eV.", "It was relaxed in r²SCAN in supercells of 64 and 216 sites, and from r²SCAN's structure in HSE06 and in PBEsol in 64, each at that method's own lattice constants, in a uniform background charge, with its spin held. Since one k-point can distort a defect in the small supercell, r²SCAN relaxed it there with 4 symmetric ones, and the force that one alone then leaves was taken out of the other two methods' relaxations. Its distances and stretching constants are given for the large supercell in r²SCAN, and for the small one in the other two.", "In each of those, force constants were calculated for the guest and its first neighbours, and for any far-moved or spin-bearing atoms and their neighbours, by moves of ±0.02 Å, with symmetry used for equivalent atoms. In r²SCAN's small supercell that was done for the nearest 17 atoms, out to about the second neighbours, and every method takes the outer ones' part from there. HSE06 and PBEsol take the change from the small supercell to the large one from r²SCAN. Further out, to about 7 Å, the change in the force constants comes from the defect's strain and the pure crystal's third-order constants.", "Each phonon's rate of scattering is the T-matrix's, which holds to all orders for one defect in an endless crystal (after Mingo and others, 2010). It's averaged over the defect's orientations, multiplied by the concentration, and added to the phonon's other rates. A rate that is given for a frequency is a weighted mean over the phonons within about 12% of it, each scaled to it as the fourth power (or within about 20% and as the square, for the pure crystal's). So near a sharp resonance it can be far from the rate at that very frequency. Mass and bonds interfere, so their separate parts don't add up to the whole. A resonance here is a frequency at which one scattering channel's phase shift rises through an odd multiple of π/2, where that channel scatters as strongly as it can. It may be sharp or very broad, and is counted only if the shift goes on by at least 0.1π before it falls back. The shifts are found with the crystal's spectrum smoothed over about 0.2% of its highest frequency, so a resonance that needs a sharper feature of that spectrum, such as a flat band's edge, isn't counted. In 200 tests on coarser grids of frequencies and wavevectors, 96% gave the same result within 3%. In the others the lowest resonance moved by up to 60%, or was found on only one grid.", "The pure crystal was relaxed in each method, at 0 K and with no thermal expansion. HSE06's was relaxed in r²SCAN with the hybrid's change in the forces and stress added, as found in a supercell of 64 atoms.", "Its harmonic force constants come from moving each atom by ±0.02 Å, in r²SCAN in a supercell of 216 atoms. HSE06's and PBEsol's are those, plus the method's own difference from r²SCAN in 64 atoms. Each supercell has one k-point, away from Γ, and a cutoff of 420 eV.", "Its third- and fourth-order constants were fitted to the forces in small, randomly shaken supercells, in r²SCAN and in PBEsol. HSE06 has no fit of its own. It takes r²SCAN's, with the third order multiplied by 1.06, the ratio of the two methods' cubic forces in one shaken supercell.", "The conductivity is the lattice's alone, with three-phonon, four-phonon and natural isotope scattering, and is a mean over directions unless one is named. Relaxation times were summed over a mesh of 29,791 wavevectors, except in the three lowest branches, which our own script summed over 6,000 distinct ones that crowd towards Γ. There the three- and four-phonon rates are interpolated, with the three-phonon ones near Γ calculated on meshes two and four times as fine. For longer waves than were calculated, both are taken to fall as the square of the frequency. What the full solution of the Boltzmann equation adds to the relaxation times' result was taken from a mesh of 9,261 wavevectors, and the tunnelling between branches was added."], "known_error": "This method missed our pass mark against measurements at 300 K. For 11 impurities that give few free carriers, r²SCAN's added thermal resistivity is typically off by a factor of 1.6, either way, where the mark was 1.5. The worst three are off by 2.5 to 3, and the conductivity itself typically by 22%. Of 21 pairs of their samples that differ clearly, 15 are in the right order. A twelfth impurity gave no result. It's much worse for dopants that give free carriers. For five in Si, 3C-SiC and GaN, the measured added resistivity is typically four times r²SCAN's, and can be far more, probably because the carriers' own scattering is left out. So these values aren't those of a crystal with that many free carriers. The change in the force constants is cut off beyond the nearest atoms, in every method alike. Against r²SCAN's own forces for a frozen sound wave, on ten dopants, that put the bonds' part of the scattering off by about 10% in the middle of the acoustic band, and by a typical factor of 1.5 (2.7 at worst) at the lowest frequencies tested, either way. Against published calculations of 12 defects, r²SCAN's added resistivity is within 40% for nine. For three shallow dopants it's about two to four times smaller than theirs, which we haven't explained."}, "results": {"r²SCAN": {"mean_conductivity_at_300_K_without_free_carriers_W_per_m_K": {"pure": 2250, "1e17 per cm³": 2220, "1e18 per cm³": 2040, "1e19 per cm³": 1320, "1e20 per cm³": 437, "1e21 per cm³": 123}, "defects_per_cm3_that_lower_it_by": {"a tenth": 1.1e+18, "half": 1.5e+19}, "with_1e20_defects_per_cm3": {"fall_at_300_K_percent": 81, "added_thermal_resistivity_at_300_K_m_K_per_kW": 1.8, "conductivity_at_300_K_with_part_of_the_scattering_W_per_m_K": {"the change of mass alone": 670, "the change of the bonds alone": 487}, "other_conductivities_W_per_m_K": {"at 200 K": {"pure": 4770, "with_defects": 659}, "at 400 K": {"pure": 1540, "with_defects": 402}, "at 600 K": {"pure": 964, "with_defects": 366}, "with boundaries that limit free paths to 20 nm, at 300 K": {"pure": 77.9, "with_defects": 59.7}, "with boundaries that limit free paths to 100 nm, at 300 K": {"pure": 314, "with_defects": 150}, "with boundaries that limit free paths to 1000 nm, at 300 K": {"pure": 1220, "with_defects": 262}}, "below_which_half_of_the_heat_is_carried_by_relaxation_times_at_300_K": {"frequency_THz": {"pure": 14}, "free_path_nm": {"pure": 500}}, "mean_scattering_rates_of_phonons_at_300_K_per_ns": {"4 THz": {"by_the_defects": 7.5, "by_their_mass_alone": 0.46, "by_their_bonds_alone": 2.0, "in_the_pure_crystal": 4.3}, "6 THz": {"by_the_defects": 340, "by_their_mass_alone": 3.1, "by_their_bonds_alone": 17, "in_the_pure_crystal": 8.7}, "8 THz": {"by_the_defects": 65, "by_their_mass_alone": 17, "by_their_bonds_alone": 360, "in_the_pure_crystal": 13}, "12 THz": {"by_the_defects": 110, "by_their_mass_alone": 310, "by_their_bonds_alone": 160, "in_the_pure_crystal": 19}, "16 THz": {"by_the_defects": 210, "by_their_mass_alone": 100, "by_their_bonds_alone": 210, "in_the_pure_crystal": 21}, "24 THz": {"by_the_defects": 120, "by_their_mass_alone": 73, "by_their_bonds_alone": 120, "in_the_pure_crystal": 40}}}, "lowest_resonance": {"frequency_THz": 5.2}, "the_guest's_neighbours": [{"to": "4 C", "distance_Å": 1.85, "stretching_constant_eV_per_Å2": 28.5}], "C's_neighbours_in_the_pure_crystal": [{"to": "4 C", "distance_Å": 1.54, "stretching_constant_eV_per_Å2": 13.8}], "principal_stiffnesses_against_moving_that_atom_alone_eV_per_Å2": {"Ti": [31.8, 32.5, 38.8], "C in the pure crystal": [46.2, 46.2, 46.2]}}, "HSE06": {"no_result": "No steady minimum was found in HSE06, in the small supercell. The last of the 3 structures whose force constants were calculated had another state of the electrons when it was calculated again from fresh orbitals. "}, "PBEsol": {"no_result": "Relaxed in PBEsol, in the small supercell, its highest filled level lies only 0.04 eV below the lowest empty one of that spin. Its vibrations would then mix those levels, which force constants don't describe."}}, "agreement": "Fewer than two methods gave a result, so there's nothing to compare.", "structure": {"host": {"cell_in_Å": {"r²SCAN": {"a": 3.561}, "HSE06": {"a": 3.543}, "PBEsol": {"a": 3.555}}, "sites_in_r²SCAN": [["C", "8a", 0.125, 0.125, 0.125]], "origin_choice": 2, "starting_structure": "a measured one from the Crystallography Open Database"}, "the_guest's_place_in_r²SCAN_as_fractions_of_the_cell": [0.127, 0.126, 0.126], "nearby_atoms_in_r²SCAN_in_Å_from_the_guest_with_x_along_a_and_y_in_the_plane_of_a_and_b": [["Ti", 0.0, 0.0, 0.0], ["C", 1.07, -1.07, 1.06], ["C", 1.07, 1.06, -1.07], ["C", -1.09, 1.06, 1.06], ["C", -1.08, -1.06, -1.06], ["C", -0.03, 1.81, 1.81], ["C", -0.03, -1.81, -1.81], ["C", 0.01, 1.81, -1.81], ["C", 0.01, -1.81, 1.81], ["C", 1.82, 1.82, -0.03], ["C", 1.82, -0.03, 1.82], ["C", -1.84, 0.02, 1.82], ["C", 1.82, 0.02, -1.82], ["C", -1.84, 1.82, 0.02], ["C", 1.82, -1.82, 0.02], ["C", -1.84, -1.82, -0.03], ["C", -1.84, -0.03, -1.82]]}, "notes": {"on all the methods": ["These values are for this defect alone, spread at random, with no clusters or precipitates. The higher concentrations may be far more than the crystal can dissolve.", "A charged defect comes with free carriers or with other defects that balance its charge, and their own scattering is left out, as is any heat that carriers conduct. For a shallow dopant, the free carriers can scatter more than the dopant does.", "Scattering by the defect's spin, or by its hopping between equivalent distortions, is left out.", "Spin–orbit coupling is left out.", "In r²SCAN, the added resistivity at 1e20 per cm³ changes by 1.2% without the finest mesh of wavevectors, by relaxation times, and by 2.4% if the second neighbours' own force constants come from the strain alone.", "The pure crystal's own force constants and scattering rates were calculated once beforehand, in 65 core-hours, which the runs below leave out.", "VASP prints its BRMIX warning once in a charged cell's first, rough run, since that starts from neutral atoms' density. That one is harmless."]}, "run_times": ["r²SCAN relaxation in VASP, 2 runs (64 to 216 atoms): 372 to 907 s each on 32 vCPUs (AMD EPYC).", "r²SCAN relaxation in VASP (64 atoms): 48 s on 16 vCPUs (Intel Xeon).", "r²SCAN force constants in VASP (64 atoms): 952 s on 16 vCPUs (AMD EPYC).", "the change in the force constants, and the supercell's stability, 2 runs: 1 to 2 s each on 4 vCPUs (Intel Xeon).", "r²SCAN force constants in VASP, 3 runs (216 atoms): 868 to 1,636 s each on 32 vCPUs (AMD EPYC).", "the T-matrix, and the Boltzmann equation in phono3py: 376 s on 16 vCPUs (AMD EPYC).", "the scattering's phase shifts, for any resonances: 107 s on 16 vCPUs (AMD EPYC).", "HSE06 relaxation in VASP, 4 runs (64 atoms): 228 to 344 s each on 16 vCPUs (AMD EPYC, Intel Xeon).", "HSE06 single point, with the orbitals' phases, in VASP, 3 runs (64 atoms): 172 to 733 s each on 16 vCPUs (AMD EPYC, Intel Xeon).", "HSE06 force constants in VASP, 3 runs (64 atoms): 9,898 to 14,126 s each on 16 vCPUs (AMD EPYC, Intel Xeon).", "PBEsol relaxation in VASP (64 atoms): 131 s on 16 vCPUs (AMD EPYC)."]}